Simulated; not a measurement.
{"formula": "Ca2Ni3Zn2", "space_group": "C2/m", "property": "plasma frequency and Fermi velocity", "method": {"name": "r²SCAN", "program": "The DFT code and BoltzTraP2 26.3.1", "known_error": "In our tests on 28 metals, its plasma frequencies missed the measured ones by 13% in the median and were mostly too high, most of all in the magnets Fe and FeSn, at 1.7 and 2.6 times the measured."}, "notes": ["BoltzTraP2 interpolated the bands from 1274 irreducible k-points. The sums over the Fermi surface are at 300 K, without spin–orbit coupling. The plasma frequency is Drude's, unscreened. All electrons are taken to have one mean free path λ, which isn't calculated. Correlations that make electrons heavier are left out."], "values": {"plasma_frequency_eV": 3.87, "rms_fermi_velocity_1e5_m_per_s": 4.34, "resistivity_times_mean_free_path_1e-16_ohm_m2": 15.2, "lowest_plasma_frequency_eV": 3.27, "highest_plasma_frequency_eV": 4.16, "resistivity_times_mean_free_path_along_best_axis_1e-16_ohm_m2": 13.5, "resistivity_times_mean_free_path_along_worst_axis_1e-16_ohm_m2": 19.2}, "structure": {"cell": {"a": 10.089, "b": 4.17, "c": 6.377, "beta": 118.82}, "sites": [["Ca", "4i", 0.3387, 0, 0.2387], ["Ni", "2a", 0, 0, 0], ["Ni", "4i", 0.0893, 0, 0.4223], ["Zn", "4i", 0.3723, 0, 0.7577]], "relaxed_in": "r²SCAN", "starting_structure": "a calculated one from the Alexandria database"}, "ground_state": {"method": "r²SCAN", "program": "dft", "energy_above_hull_meV_per_atom": 92, "magnetic_order": "none"}, "notes_on_the_results": {"notes": ["The plasma frequency is 4.16 eV along b, 4.11 at 8° from the normal to the ab plane and 3.27 at 8° from a, with a root mean square of 3.87. On their own k-mesh, these sums have 0.51 states per eV and atom at the Fermi level.", "The resistivity times λ is 13.5 × 10⁻¹⁶ Ω m² at 7° from the normal to the ab plane, 14.0 along b and 19.2 at 7° from a, with a harmonic mean of 15.2."]}, "run_times": {"this_property": ["r²SCAN single point with band energies, 5 runs (7 atoms, 400 k-points): from 8 s (bands at 186 k-points) to 20 s (bands at 320 k-points) on 16 vCPUs, summing to 70 s.", "BoltzTraP2, band interpolation and Boltzmann transport, 3 runs (7 atoms, 4 bands): from 3 s (186 irreducible k-points) to 8 s (1,274 irreducible k-points) on 4 vCPUs (AMD EPYC), summing to 15 s.", "Together these used 20 vCPU-minutes."]}}